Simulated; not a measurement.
{"formula": "Ge0.333Si2.667N4", "space_group": "P6_3/m", "property": "random alloy", "of": {"alloy": "(Ge1-xSix)3N4", "x": 0.889}, "method": {"name": "r²SCAN on a special quasirandom cell of 126 atoms, at 0 K and without the entropy of mixing; the gap is HSE06's without spin–orbit coupling, self-consistent on one k-point, plus what a dense mesh adds in the end members, and with degenerate band edges averaged", "program": "The DFT code, and icet 4.0 for the arrangement", "known_error": "In our tests on crystals other than halides to which it gave 4 to 6 eV, HSE06 missed 14 measured band gaps by 0.4 eV on average, nearly always too narrow, and 28 edges of absorption by as much, either way; in 15 alloys, mostly of tetrahedral semiconductors, its bowing was 0.2 eV off on average."}, "notes": ["In our tests two codes' mixing energies differed by up to 1.3 meV per atom, which here would be 0.03 eV in the interaction parameter.", "The distances are means over each shared site's 4 nearest atoms.", "The formation energy is relative to diamond Si, diamond Ge and N₂ molecules.", "Coordinates of k are in the reciprocal axes of the conventional cell."], "values": {"band_gap_eV": 5.63, "band_gap_with_spin_orbit_eV": 5.63, "gap_type": "indirect", "valence_top_at": "near k = (0, 0, 0.17)", "conduction_bottom_at": "Γ", "least_direct_gap_eV": 5.83, "end_members_gaps_in_this_structure_eV": {"Ge3N4": 3.7, "Si3N4": 5.77}, "mixing_energy_meV_per_atom": 3.5, "interaction_parameter_eV_per_shared_site": 0.083, "formation_energy_eV_per_atom": -1.155, "density_g_per_cm3": 3.47, "volume_Å3_per_atom": 10.6, "volume_above_vegards_law_percent": -0.1, "mean_nearest_neighbour_distances_Å": {"Ge–N": 1.82, "Si–N": 1.74}}, "structure": {"cell": {"a": 7.653, "c": 2.924}, "sites": [[{"Ge": 0.111, "Si": 0.889}, "6h", 0.175, 0.406, 0.25], ["N", "2c", "1/3", "2/3", 0.25], ["N", "6h", 0.3303, 0.2994, 0.25]], "relaxed_in": "r²SCAN", "starting_structure": "one between the relaxed Ge3N4 and Si3N4, both begun in the structure of Ge3N4, which is a calculated one from the Materials Project"}, "ground_state": {"method": "r²SCAN", "program": "dft", "energy_above_hull_meV_per_atom": 4}, "notes_on_the_results": {"notes": ["The bowing is of the gap from near k = (0, 0, 0.17) to Γ, which is 3.77 eV in Ge3N4 and 5.77 in Si3N4.", "The structure is the supercell's average, in Ge3N4's symmetry, and the atoms lie up to 0.12 Å from its sites. A learned potential took the relaxation's first steps, and DFT finished it."]}, "run_times": {"this_property": ["r²SCAN single point, 2 runs (14 atoms): 8 s (72 k-points, spin-polarised) and 11 s (300 k-points) on 4 vCPUs (AMD EPYC).", "r²SCAN relaxation (14 atoms, 72 k-points, 4 steps): 9 s on 4 vCPUs (AMD EPYC).", "r²SCAN single point with band energies, 2 runs (14 atoms, 72 k-points): 7 s (bands at 3 k-points) and 12 s (bands at 67 k-points) on 4 vCPUs (AMD EPYC).", "The learned potential PET-MAD, first guess at the structure, which DFT may not use (14 atoms): 14 s on 4 vCPUs (AMD EPYC).", "r²SCAN single point, 4 runs (14 atoms): from 8 s (72 k-points, spin-polarised) to 11 s (72 k-points) on 4 vCPUs (AMD EPYC), summing to 37 s.", "r²SCAN relaxation (14 atoms, 72 k-points, 4 steps): 9 s on 4 vCPUs (AMD EPYC).", "r²SCAN relaxation (126 atoms, 2×2×2 k-mesh, 3 steps): 41 s on 16 vCPUs (AMD EPYC).", "r²SCAN single point with band energies, 4 runs (14 atoms): from 5 s (9 k-points, bands at 4 k-points) to 12 s (72 k-points, bands at 65 k-points) on 4 vCPUs (AMD EPYC), summing to 29 s.", "r²SCAN single point with band energies (126 atoms, 1 k-point, bands at 2 k-points): 14 s on 16 vCPUs (AMD EPYC).", "The learned potential PET-MAD, relaxations of the shaken end members, with the choice of their supercell (126 atoms): 65 s on 4 vCPUs (AMD EPYC).", "HSE06 single point with band energies, 4 runs (14 atoms, bands at 4 k-points): from 12 s (63 k-points) to 37 s (9 k-points) on 16 vCPUs (AMD EPYC), summing to 85 s.", "icet and the learned potential PET-MAD, search for a special quasirandom structure, and its relaxation to start DFT from (126 atoms): 67 s on 4 vCPUs (AMD EPYC).", "r²SCAN+SOC single point with band energies, 2 runs (14 atoms, 9 k-points, bands at 4 k-points): 9 to 12 s each on 4 vCPUs (AMD EPYC).", "HSE06 single point with unfolded bands (126 atoms, 1 k-point, bands at 2 k-points): 9.3 min on 16 vCPUs (AMD EPYC).", "Together these used 3.4 vCPU-hours.", "Its runs, timed or not, include those on its pure end members."]}}